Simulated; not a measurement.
{"formula": "Hf2MoCo", "space_group": "P4/mmm", "property": "Bader charges", "method": {"name": "r²SCAN, with Bader's analysis of the density", "program": "our DFT code", "known_error": "In our tests on over 100 crystals, our DFT code's and VASP's mean charges of an element differed by 0.01 e in the median, and by about 0.3 e at most, in perchlorates, where our DFT code's match a calculation with all the electrons."}, "notes": ["A Bader charge is not an oxidation state: in a salt it's usually smaller, and in an alloy it also counts how the atoms share the space.", "Our own script averages the atoms' charges, and gives any maximum of the density on a bond between two like atoms of a non-metal or metalloid to those atoms.", "Electrons between the atoms, as in an electride, count as an atom's unless the density has a maximum there.", "The values leave out spin–orbit coupling.", "The remaining notes are on the crystal's structure and ground state.", "r²SCAN puts the magnetic metals Cr, Fe and Co too low in energy beside many of their compounds, so one that has been made can seem unstable, most of all where that element is among its competing phases.", "r²SCAN can give a metal moments that are too large, or that the real one lacks, and can choose the wrong order."], "values": {"mean_charges_e": {"Hf": 1.2, "Mo": -1.15, "Co": -1.25}, "mean_basin_volumes_Å3": {"Hf": 14.5, "Mo": 21.0, "Co": 18.1}}, "structure": {"cell": {"a": 3.245, "c": 6.473}, "sites": [["Hf", "2g", 0, 0, 0.2558], ["Mo", "1c", 0.5, 0.5, 0], ["Co", "1d", 0.5, 0.5, 0.5]], "relaxed_in": "r²SCAN", "starting_structure": "a calculated one from the Alexandria database"}, "ground_state": {"method": "r²SCAN", "program": "our DFT code", "energy_above_hull_meV_per_atom": 89, "magnetic_order": "antiferromagnetic"}, "run_times": {"this_property": ["Our DFT code, r²SCAN single point with Bader charges (8 atoms, 1,536 k-points, spin-polarised): 65 s on 16 vCPUs (Intel Xeon)."]}}